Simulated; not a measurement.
{"step": "H2O* + O* → 2 OH*", "covered_by": "O*, 18 in the cell, or 14.5 a nm²", "face": "tetragonal MoSi₂(112)", "about": "Part of a network of reactions for the thermal atomic layer deposition of MoSi2 on itself. The slab was cut from the crystal at rev-vdW-DF2's lattice (a = 3.215, c = 7.867 Å), and is 8.3 Å thick, with its lowest 57% of atoms held and Si outermost. In rev-vdW-DF2 it had the lowest surface energy of 19 endings of 9 low-index faces that aren't polar, each in its smallest cell, at chemical potentials midway between those of the film's equilibria with its two neighbouring solids. In rev-vdW-DF2's tests of this slab with Cl, CO and an adatom, a finer k-mesh than the energies' moved an energy of adsorption by up to 0.02 eV (1.8%), a wider cell (where the site was the same) by 0.03 eV (2.3%), and more held layers by 0.09 eV (7.4%), where the percentages are of those energies' mean size. Its outer atoms shift off their symmetric places, in patterns that lie within 0.02 eV a cell of one another. The film is taken to be this form of the crystal, though it may grow in another, or be amorphous.", "method": "Plane-wave PAW DFT in our DFT code. rev-vdW-DF2 made the structures and vibrations, from starts that learned potentials proposed, and r²SCAN+rVV10, optB88-vdW and RPBE are single points on those structures. optB88-vdW is close kin to rev-vdW-DF2, so their agreement shows little. RPBE has no dispersion, so it binds large fragments too weakly, to the slab and to each other. A star marks what is adsorbed. Energies are electronic, with no zero-point energy unless they say so. PET-MAD ran with D3 dispersion. The slab is Mo24Si60, with its lowest 48 atoms held, in a cell of 1.24 nm² by 25 Å, with a dipole correction. Its k-mesh is 2×2 shifted for structures and 3×3 for energies, which are extrapolated from a Gaussian smearing of 0.2 eV. Each energy had a search for lower electronic states. rev-vdW-DF2's also tested for a magnet, and the other methods have spin only where it found one. In a bond or a structure the slab's atoms are marked (s) and the layer's (l), and z is from the slab's highest atom under the layer alone. Atoms count as bonded within 1.22 times the sum of their covalent radii plus 0.1 Å, and hollows of different stacking aren't told apart. Wavenumbers are with the slab held still, so by the reduced mass the stretch of a bond to one of its atoms is too low, by up to about half where that atom is much the lighter. The layer is held still too, so the stretch of a heavy atom's bond to one of its light atoms can be several times too low. The layer's copies are spectators, and whatever the equation names is added to them. Every structure has that same count, which stay whole on the slab but are arranged anew, and its energy is taken against the layer alone, as its own search arranged it, which needn't be the lowest way. What is added can squeeze the spectators into the rest of a small cell, which can cost more than on a wide face at this coverage. Only a metal atom that is added, bare or in a complex, may bond to spectators, and not if one of its ligands is their like. Any other bond to one counts as another species, and so as another step. Whether such a layer would form, or last at a process's temperature, isn't tested here. Each reactant and product is at its lowest found, in a cell of its own with the whole layer.", "the_layer_alone_in_rev-vdW-DF2": {"copies_by_their_bonds": {"O to 2 Si": 11, "O to 1 Mo and 2 Si": 6, "O to 1 Mo and 1 Si": 1}, "it_rebuilds_the_face": "It moves atoms of the slab by up to about 1.6 Å."}, "search": "The learned potential PET-MAD began 18 scans and 40 guesses with the bonds half made, tried tops in 64 further arrangements of the spectators, and refined the lowest. DFT tried 2 of its lowest paths, and a lower one may exist. Moves between sites, of the spectators too, are taken to be faster than the step.", "known_errors": ["Against 15 barriers of small molecules on Ru, Rh, Ir and NiAl, derived from measurements (three are those of functionals that match molecular beams, one of them RPBE), the mean absolute error was 0.41 eV (46% of the mean size) in rev-vdW-DF2, 0.50 (55%) in r²SCAN+rVV10, 0.35 (39%) in optB88-vdW and 0.16 (18%) in RPBE. On average rev-vdW-DF2 put the 7 from the gas 0.56 eV (77%) too low, the 5 splittings on the surface 0.29 eV (31%) too low and the 3 recombinations 0.28 eV (22%) too high. In rev-vdW-DF2, 29 differences between them of over 0.2 eV (0.87 on average) were 58% off, and 86% had the right sign. So rev-vdW-DF2 missed our pass mark (0.2 eV and 25%, with differences under 50% off and 85% right in sign). RPBE met it. Trends between faces are barely tested. No measured case had a halogen, a precursor or a large ligand, or was on Mo or a silicide.", "That check is of clean faces. Among spectators only two values were checked, water's binding among O on Ru and CO's barrier to burning among O on Rh (with 0.44 of a layer, against the measured 0.5), and the mean absolute error was 0.18 eV (20% of the mean size) in rev-vdW-DF2, 0.33 (37%) in r²SCAN+rVV10, 0.18 (21%) in optB88-vdW and 0.27 (30%) in RPBE. These are too few for a pass.", "A lower arrangement may exist. A fragment that is no step's reactant has seldom had such a start.", "Of 161 random states and tops on covered faces, a search twice as long from another seed found one lower by over 0.1 eV for 29 (18%), by 1.12 eV at most, and only a higher one for 25. It found one for 1 of the 2 that had none.", "In 14 random cases with no spin in the narrower cells, VASP's r²SCAN+rVV10 gave the saddles' heights over their two ends within 0.008 eV of this program's on average (1.0% of their mean size), and 0.04 eV at worst."], "outcome": "The top is a saddle that was converged on DFT's forces, with a negative curvature along its mode. DFT relaxations from its two sides gave the structures before and after it. Those could stop at 0.05 eV/Å, so either may be a shelf and no true minimum.", "top_above_the_reactants_eV": {"covered": {"r²SCAN+rVV10": 0.14, "optB88-vdW": 0.19, "RPBE": 0.08}, "clean": {"rev-vdW-DF2": -0.28, "r²SCAN+rVV10": -0.31, "optB88-vdW": -0.25, "RPBE": -0.19}}, "top_above_the_products_eV": {"covered": {"r²SCAN+rVV10": 0.05, "optB88-vdW": 0.24, "RPBE": 0.16}, "clean": {"rev-vdW-DF2": 1.07, "r²SCAN+rVV10": 1.18, "optB88-vdW": 1.11, "RPBE": 1.39}}, "reaction_energy_eV": {"covered": {"r²SCAN+rVV10": 0.09, "optB88-vdW": -0.05, "RPBE": -0.07, "signs": "differ"}, "clean": {"rev-vdW-DF2": -1.35, "r²SCAN+rVV10": -1.49, "optB88-vdW": -1.36, "RPBE": -1.58}}, "rise_of_the_top_from_the_clean_face_eV": {"rev-vdW-DF2": -0.28, "r²SCAN+rVV10": -0.42, "optB88-vdW": -0.42, "RPBE": -0.16, "range": "0.26 eV, 81% of their mean size (0.14 eV without RPBE)", "signs": "agree"}, "rates": {"about": "By transition-state theory, at kT/h over the highest in free energy of the top and the two sides, with no tunnelling, diffusion or count of equivalent paths. Where two fragments meet, a constant is per site, and is to be multiplied by both coverages. The adsorbate's atoms vibrate harmonically on a rigid slab, with imaginary modes and those under 50 cm⁻¹ raised to that, which understates the entropy of what is loosely bound. They leave out the layer's own vibrations and the entropy of its arrangements.", "°C": [200, 300, 400], "forward": {"rev-vdW-DF2_zero_point_change_to_the_top_eV": -0.11, "rev-vdW-DF2_prefactor_over_the_top_at_300_°C_per_s": "8.8e+12", "log10_rate_constant_per_s": {"rev-vdW-DF2": [11.8, 12.0, 12.2], "r²SCAN+rVV10": [12.6, 12.7, 12.8], "optB88-vdW": [12.0, 12.2, 12.4], "RPBE": [13.0, 13.1, 13.1], "range": [1.2, 1.1, 0.9], "range_without_RPBE": [0.8, 0.7, 0.6]}}, "backward": {"rev-vdW-DF2_zero_point_change_to_the_top_eV": -0.07, "rev-vdW-DF2_prefactor_over_the_top_at_300_°C_per_s": "6.7e+11", "log10_rate_constant_per_s": {"rev-vdW-DF2": [11.0, 11.1, 11.2], "r²SCAN+rVV10": [12.1, 12.0, 11.9], "optB88-vdW": [10.0, 10.3, 10.5], "RPBE": [10.8, 10.9, 11.1], "range": [2.1, 1.7, 1.4], "range_without_RPBE": [2.1, 1.7, 1.4]}}}, "in_rev-vdW-DF2": {"apart": {"H2O*": "O to 1 Si", "O*": "O to 1 Mo and 2 Si", "OH*": "O to 1 Si"}, "along_the_path": {"before": {"eV_against_the_top_on_the_structures_mesh": -0.06, "parting_O1–H3_Å": 1.03, "forming_H3–O4_Å": 1.64, "bonded": "O to 1 Si; O to 1 Mo and 1 Si"}, "top": {"eV_against_the_top_on_the_structures_mesh": 0.0, "parting_O1–H3_Å": 1.23, "forming_H3–O4_Å": 1.24, "bonded": "O to 1 Si; O to 1 Mo and 1 Si"}, "after": {"eV_against_the_top_on_the_structures_mesh": -0.24, "parting_O1–H3_Å": 2.43, "forming_H3–O4_Å": 0.99, "bonded": "O to 1 Si; O to 1 Mo and 1 Si"}}, "at_the_top": {"bonds_to_the_slab_Å": {"O1–Si(s)": [1.8], "O4–Si(s)": [1.62], "O4–Mo(s)": [2.28]}, "own_bonds_Å": {"O1–H2": 0.98, "O1–H3": 1.23, "H3–O4": 1.24}, "bader_charge_e": -1.52, "bader_charges_e": {"O1": -1.31, "H2": 0.6, "H3": 0.64, "O4": -1.44}, "work_function_eV": {"the_layer_alone": 5.88, "with_it": 5.75}, "wavenumbers_cm-1": "693i 222 244 335 459 516 565 817 961 1163 1538 3596", "to_the_nearest_spectators_Å": ["H2–O(l) 2.23", "O1–O(l) 2.41", "O4–O(l) 2.75"], "structure_Å": "O1 0.00 0.00 0.82; H2 -0.06 -0.85 1.30; H3 -1.13 0.23 0.38; O4 -2.17 0.57 -0.20; Si(s) 1.21 0.14 -0.50; Mo(s) -1.53 1.48 -2.19; Si(s) -3.51 -0.16 -0.75; O(l) -1.13 -2.58 0.36; O(l) 0.38 1.55 -0.98; O(l) -3.55 -1.80 -0.41"}}, "notes": ["Where a top lies below the reactants or the products, the barrier is only the rise to the higher of those."], "notes_on_the_results": {"doubts": ["H2O*, with the layer, moves an atom of the slab by about 1.65 Å, so it doesn't simply lie on the face as that was cut.", "O*, with the layer, moves an atom of the slab by about 1.9 Å, so it doesn't simply lie on the face as that was cut.", "OH*, with the layer, moves an atom of the slab by about 1.6 Å, so it doesn't simply lie on the face as that was cut.", "The top, with the layer, moves an atom of the slab by about 1.62 Å, so it doesn't simply lie on the face as that was cut."]}, "run_times": ["a search for a fragment's layers with the learned potential PET-MAD (105 atoms): 2,355 s on 16 vCPUs (AMD EPYC).", "anneals by molecular dynamics, and relaxations with a learned potential, and not DFT (102 atoms): 101 s on one shared H100.", "relaxations with a learned potential, and not DFT (102 atoms): 1 s on one shared H100.", "rev-vdW-DF2 relaxation of a slab in our DFT code, 4 runs (102 atoms): 59 to 129 s each on 16 vCPUs (AMD EPYC, Intel Xeon).", "rev-vdW-DF2 single point on a slab in our DFT code, with a search for lower electronic states, 5 runs (102 to 106 atoms): 22 to 332 s each on 16 vCPUs (AMD EPYC, Intel Xeon).", "a search for a fragment's poses with the learned potential PET-MAD (87 atoms): 228 s on 16 vCPUs (AMD EPYC).", "a search for a step's saddles with the learned potential PET-MAD, 2 runs (88 to 106 atoms): 910 to 1,465 s each on 16 vCPUs (AMD EPYC).", "a search for a fragment's poses among spectators with the learned potential PET-MAD (105 atoms): 782 s on 16 vCPUs (AMD EPYC).", "rev-vdW-DF2 search for a saddle and its ends in our DFT code, with the learned potential PET-MAD choosing the steps (106 atoms): 877 s on 16 vCPUs (Intel Xeon).", "r²SCAN+rVV10 single point on a slab in our DFT code, with a search for lower electronic states, 3 runs (102 to 106 atoms): 142 to 220 s each on 16 vCPUs (AMD EPYC, Intel Xeon).", "optB88-vdW single point on a slab in our DFT code, with a search for lower electronic states, 3 runs (102 to 106 atoms): 36 to 65 s each on 16 vCPUs (AMD EPYC).", "RPBE single point on a slab in our DFT code, with a search for lower electronic states, 3 runs (102 to 106 atoms): 32 to 48 s each on 16 vCPUs (AMD EPYC).", "rev-vdW-DF2 force constants of an adsorbate by finite differences in our DFT code (106 atoms): 1,267 s on 16 vCPUs (Intel Xeon)."]}